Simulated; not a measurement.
{"formula": "C17H11Cl2CuN3", "space_group": "P-1", "property": "magnetic ground state among collinear orders", "method": {"name": "r²SCAN+rVV10", "program": "dft", "known_error": "On insulators without a U in our tests, it told rightly whether a magnet has a net moment or is an antiferromagnet in 124 of 135, missed measured ordered moments by 0.4 μB on average, and gave an order to 9 of 22 that really have none. Its competing phases and elements may have used any of our builds. Put on one zero, their energies agreed within 0.13 meV per atom in nine of ten, but about one magnetic run in fifty ended in another state."}, "notes": ["The moments are spins alone, and a site's is that within a sphere whose radius is about 0.4 of its atom's shortest bond.", "A label such as N1 counts that element's sites, in the structure's order.", "r²SCAN binds monovalent Cu in halides too weakly against divalent Cu and the metal, by 0.3 to 0.5 eV for each Cu atom in our tests against measurement. So it makes the real CuCl, CuBr and CuI unstable, and halides with less Cu too stable.", "Without a U, the gap in r²SCAN+rVV10 of a compound with moments on an open d shell can be several times too narrow."], "caution": "Some of these results are doubtful; see the notes after them.", "values": {"magnetic_order": "antiferromagnetic", "kind_of_order_is_decided_in_this_method": false, "net_moment_μB_per_formula_unit": 0.0, "site_moments_μB": {"Cu": [0.64, -0.64], "N1": [0.06, -0.06], "N2": [0.06, -0.06], "N3": [0.06, -0.06], "Cl1": [0.05, -0.05]}, "list_of_orders": [{"order": "spins opposed in all of the Cu–Cu pairs at 5.78 Å, all at 7.24 Å and none at 7.28 Å", "energy_meV_per_magnetic_atom": -0.3}, {"order": "the ground state's order (spins opposed in all of the Cu–Cu pairs at 5.78 Å, none at 7.24 Å and all at 7.28 Å)", "energy_meV_per_magnetic_atom": -0.3}, {"order": "spins opposed in all of the Cu–Cu pairs at 5.78 Å, none at 7.24 Å and none at 7.28 Å", "energy_meV_per_magnetic_atom": -0.3}, {"order": "spins opposed in none of the Cu–Cu pairs at 5.78 Å, all at 7.24 Å and all at 7.28 Å", "energy_meV_per_magnetic_atom": -0.3}, {"order": "parallel spins", "energy_meV_per_magnetic_atom": 0}]}, "structure": {"cell": {"a": 7.245, "b": 8.773, "c": 11.977, "alpha": 103.78, "beta": 98.34, "gamma": 101.28}, "sites": [["Cu", "2i", 0.0054, 0.2349, 0.2164], ["C", "2i", 0.0176, 0.9523, 0.2859], ["C", "2i", 0.0244, 0.2107, 0.7139], ["C", "2i", 0.0691, 0.7487, 0.3846], ["C", "2i", 0.1466, 0.0747, 0.3792], ["C", "2i", 0.1581, 0.3189, 0.8119], ["C", "2i", 0.1802, 0.098, 0.8962], ["C", "2i", 0.1952, 0.8655, 0.4745], ["C", "2i", 0.2035, 0.7645, 0.0208], ["C", "2i", 0.2348, 0.2636, 0.9027], ["C", "2i", 0.239, 0.0154, 0.9833], ["C", "2i", 0.238, 0.0321, 0.4748], ["C", "2i", 0.2816, 0.3461, 0.4585], ["C", "2i", 0.3271, 0.8316, 0.1294], ["C", "2i", 0.3605, 0.1599, 0.5656], ["C", "2i", 0.3622, 0.0908, 0.0911], ["C", "2i", 0.3793, 0.3164, 0.5582], ["C", "2i", 0.4072, 0.9969, 0.1647], ["N", "2i", 0.0599, 0.9964, 0.802], ["N", "2i", 0.1608, 0.8536, 0.9496], ["N", "2i", 0.1708, 0.2279, 0.3698], ["H", "2i", 0.0355, 0.6237, 0.3868], ["H", "2i", 0.134, 0.6366, -0.0099], ["H", "2i", 0.1986, 0.4454, 0.8136], ["H", "2i", 0.2611, 0.8315, 0.5494], ["H", "2i", 0.2919, 0.468, 0.4512], ["H", "2i", 0.3326, 0.3464, 0.9797], ["H", "2i", 0.3546, 0.7524, 0.1836], ["H", "2i", 0.4228, 0.2201, 0.1184], ["H", "2i", 0.4355, 0.1349, 0.6418], ["H", "2i", 0.4661, 0.4175, 0.6293], ["H", "2i", 0.5058, 0.0565, 0.248], ["Cl", "2i", 0.2008, 0.4517, 0.189], ["Cl", "2i", 0.2378, 0.6603, 0.6938]], "relaxed_in": "r²SCAN+rVV10", "starting_structure": "a measured one from the Crystallography Open Database"}, "ground_state": {"method": "r²SCAN+rVV10", "program": "dft", "energy_above_hull_meV_per_atom": 224}, "notes_on_the_results": {"notes": ["By their coarse meshes of k-points, the list's energies can be several meV off.", "The lowest orders that were compared lie within 1 meV per magnetic atom of each other, so in this method the crystal would order only below about 10 K, if at all, unless other pairs of spins couple more strongly.", "The magnetic order is undecided, since the lowest states are too close to rank with confidence. One of them has a net moment of 1.0 μB per formula unit, and the values are for another. Spins are opposed in all of the Cu–Cu pairs at 5.78 Å and in none at 7.24 Å. The spins form alternating (001) layers, 4.9 to 6.5 Å apart.", "This is the lowest state found from 17 collinear starts. The list's distances and energies, per Cu, are from rougher runs with fewer k-points, on the structure relaxed from parallel spins. With the full k-points, and relaxed only where that promised a gain, this state lies 0.3 meV per Cu below parallel spins. Relaxing this order promised next to no gain, so its structure is the one to which the parallel start relaxed. The gap depends on the order: in r²SCAN+rVV10 and on the same k-points, another state, with a net moment of 1.0 μB per formula unit, has a gap that is 0.06 eV narrower. The list leaves out further states, from −0.2 up."]}}